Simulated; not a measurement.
{"formula": "Ba2Au3As", "space_group": "Fmmm", "property": "relaxed structure and formation energy", "method": {"name": "r²SCAN", "program": "dft", "known_error": "On alloys and other crystals with few anions or none in our tests, it missed measured formation enthalpies by 0.05 eV per atom and volumes by 1.5% on average. Its competing phases and elements may have used any of our builds. Put on one zero, their energies agreed within 0.13 meV per atom in nine of ten, but about one magnetic run in fifty ended in another state."}, "notes": ["A learned potential took the relaxation's first steps, and DFT finished it. No distortion of lower symmetry was looked for, except any that an order of spins or orbitals brings, so the crystal may be unstable against one.", "The values with spin–orbit coupling rest on a further run, with no atom moved. All the others leave it out.", "The hull is built from a list of measured and predicted phases of these elements, in the same method. Most of those were relaxed by a learned potential and then loosely by DFT, which in a few left the potential's cell as it was.", "In our tests the cohesive energies of 22 transition metals missed by 0.4 eV per atom on average, and a compound carries its elements' errors in proportion.", "The states at the Fermi level are averaged over about 0.1 eV.", "A label such as Ba1 counts that element's sites, in the structure's order.", "The formation energy is relative to bcc Ba, fcc Au and black As (not its usual form).", "Our list of phases has no other structure of this formula, so none was compared."], "structure": {"cell": {"a": 8.751, "b": 9.392, "c": 16.412}, "sites": [["Ba", "8f", 0.25, 0.25, 0.25], ["Ba", "8g", 0.2398, 0, 0], ["Au", "8i", 0, 0, 0.1701], ["Au", "16m", 0, 0.2412, 0.4151], ["As", "8i", 0, 0, 0.3339]], "relaxed_in": "r²SCAN", "before_relaxation": {"source": "a calculated one from the Alexandria database", "space_group": "Fmmm", "cell": {"a": 8.833, "b": 9.481, "c": 16.647}, "sites": [["Ba", "8f", 0.25, 0.25, 0.25], ["Ba", "8g", 0.2389, 0, 0], ["Au", "8i", 0, 0, 0.1708], ["Au", "16m", 0, 0.2405, 0.4151], ["As", "8i", 0, 0, 0.3339]]}}, "values": {"formation_energy_eV_per_atom": -0.913, "energy_above_hull_meV_per_atom": 38, "cohesive_energy_eV_per_atom": 3.78, "band_gap_eV": 0.0, "states_at_fermi_level_per_eV_per_atom": 0.31, "unenhanced_sommerfeld_coefficient_mJ_per_K2_per_mol_of_atoms": 0.73, "density_g_per_cm3": 9.26, "volume_Å3_per_atom": 28.1, "magnetic_order": "none", "formation_energy_with_spin_orbit_eV_per_atom": -0.908, "band_gap_with_spin_orbit_eV": 0.0, "states_at_fermi_level_with_spin_orbit_per_eV_per_atom": 0.34, "dimensions_of_bonding": 3, "is_polar": false, "nearest_neighbours_Å": {"Au–As": 2.63, "Ba–Au": 3.47}, "neighbours": {"Ba1": "8 Au (4 at 3.47 and 4 at 3.48 Å) and 4 As at 3.49 Å", "Ba2": "10 Au (2 at 3.49 and 8 at 3.50 Å) and 2 As at 3.55 Å", "Au1": "1 As at 2.69 Å, 2 Au at 2.80 Å and 6 Ba (4 at 3.47 and 2 at 3.49 Å)", "Au2": "1 As at 2.63 Å, 2 Au at 2.79 and 2.80 Å and 6 Ba (2 at 3.48 and 4 at 3.50 Å)", "As": "3 Au (2 at 2.63 and 1 at 2.69 Å) and 6 Ba (4 at 3.49 and 2 at 3.55 Å)"}, "lowest_mixture_of_other_formulas": [{"formula": "BaAu2", "space_group": "P6/mmm", "share_of_atoms": 0.5, "formation_energy_eV_per_atom": -0.816, "structure_is_from": "the Materials Project"}, {"formula": "BaAuAs", "space_group": "P6_3/mmc", "share_of_atoms": 0.5, "formation_energy_eV_per_atom": -1.085, "structure_is_from": "the Materials Project"}], "energy_above_that_mixture_meV_per_atom": 38}, "notes_on_the_results": {"notes": ["Through its 4 As, Ba1 shares edges with 4 Ba, and corners with 12 Ba (Ba–As–Ba 84 to 135°). Through its 2 As, Ba2 shares an edge with 1 Ba, and corners with 8 Ba (Ba–As–Ba 84 to 135°). That count leaves out Au.", "The relaxed crystal is itself among the listed phases, one from Alexandria.", "No lower state came from starting with parallel spins."]}, "run_times": {"relaxation_and_ground_state": ["The learned potential PET-MAD, first guess at the structure, which DFT may not use (12 atoms): 10 s on 4 vCPUs (AMD EPYC).", "r²SCAN single point, 3 runs (12 atoms): from 17 s (135 k-points, light settings) to 34 s (252 k-points) on 4 vCPUs (AMD EPYC), summing to 69 s.", "r²SCAN single point, 2 runs (12 atoms, 135 k-points, spin-polarised, light settings): 11 to 12 s each on 16 vCPUs (AMD EPYC).", "r²SCAN relaxation (12 atoms, 128 k-points, 5 steps): 11 s on 16 vCPUs (AMD EPYC).", "r²SCAN single point with band energies (12 atoms, 147 k-points, bands at 110 k-points): 18 s on 16 vCPUs (AMD EPYC).", "r²SCAN single point with density of states (12 atoms, 63 k-points, 504-point k-mesh for the density of states): 10 s on 16 vCPUs (AMD EPYC).", "r²SCAN+SOC single point with density of states (12 atoms, 63 k-points, 504-point k-mesh for the density of states): 49 s on 16 vCPUs (AMD EPYC).", "Together these used 35 vCPU-minutes."]}}